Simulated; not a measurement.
{"formula": "Bi4Ta2O11", "space_group": "P-1", "property": "Seebeck coefficient against doping and temperature", "of": {"carriers": "electrons"}, "method": {"name": "Boltzmann equation at a constant relaxation time, on r²SCAN's bands with spin–orbit coupling", "program": "The DFT code and BoltzTraP2 26.3.1", "known_error": "In our only tests with gaps over 1 eV in r²SCAN, on three oxides and TiCoSb, whose gaps reach 2.2 eV, it fell short of all 14 measured coefficients, typically by a third. Our checks add no k-points between the lines that a note describes, so a value can occasionally be off by several times what they show, above all where many bands cross near an edge, as in a supercell."}, "notes": ["Each mass is that of one parabolic band with as many electrons and the same conductivity or Seebeck coefficient.", "The values without an axis are for grains of all orientations side by side. In so low a symmetry the axes are the conductivity's principal ones, which are found anew at each doping and temperature.", "While one sign of carrier conducts, the coefficient depends on how the relaxation time changes with energy, and not on its length. The second set of values has scattering in proportion to the density of states, which in doped crystals missed measurements by more, nearly always falling short, and sometimes had the wrong sign.", "The highest power factor is sought among the dopings of 10¹⁷ to 10²¹ per cm³ that give the coefficient the carriers' own sign, and leave the Fermi level within 0.5 eV of the gap.", "Doping only moves the Fermi level in the static crystal's bands, which is crude at 10²¹ per cm³. Phonon drag and polarons are left out, and whether the crystal can be so doped or so heated isn't calculated.", "The remaining notes are on the crystal's structure and ground state.", "With spin–orbit coupling a gap in r²SCAN is usually too narrow, so it needn't be nearer the real one than the gap without."], "caution": "The crystal's structure or ground state is in some doubt; see the notes after the results.", "values": {"net_doping_per_cm3": [1e+18, 1e+19, 1e+20, 1e+21], "seebeck_coefficient_microvolt_per_K": {"300 K": [-617, -420, -234, -82], "600 K": [-718, -520, -323, -139], "900 K": [-764, -565, -368, -175]}, "seebeck_coefficient_with_scattering_by_density_of_states_microvolt_per_K": {"300 K": [-514, -317, -133, -14], "600 K": [-637, -439, -244, -80], "900 K": [-704, -506, -309, -130]}, "seebeck_coefficient_by_axis_microvolt_per_K": {"best conducting": {"300 K": [-624, -427, -238, -77], "600 K": [-721, -523, -326, -144], "900 K": [-764, -566, -368, -174]}, "second": {"300 K": [-612, -416, -234, -88], "600 K": [-717, -519, -322, -136], "900 K": [-764, -565, -368, -175]}, "third": {"300 K": [-605, -409, -226, -81], "600 K": [-711, -513, -317, -133], "900 K": [-762, -564, -366, -175]}}, "conductivity_over_relaxation_time_1e18_per_ohm_m_s": {"300 K": [0.012, 0.12, 1.1, 7.0], "600 K": [0.0068, 0.068, 0.66, 5.1], "900 K": [0.0048, 0.048, 0.47, 4.0]}, "conductivity_over_relaxation_time_by_axis_1e18_per_ohm_m_s": {"best conducting": {"300 K": [0.017, 0.17, 1.6, 9.7], "600 K": [0.0097, 0.097, 0.94, 7.4], "900 K": [0.007, 0.07, 0.68, 5.9]}, "second": {"300 K": [0.013, 0.12, 1.1, 7.3], "600 K": [0.007, 0.07, 0.67, 5.3], "900 K": [0.0049, 0.049, 0.48, 4.1]}, "third": {"300 K": [0.0071, 0.07, 0.63, 3.8], "600 K": [0.0037, 0.037, 0.36, 2.7], "900 K": [0.0026, 0.026, 0.25, 2.1]}}, "fermi_level_above_the_conduction_band_bottom_eV": {"300 K": [-0.12, -0.06, 0.01, 0.1], "600 K": [-0.31, -0.2, -0.07, 0.06], "900 K": [-0.53, -0.35, -0.17, 0.02]}, "conductivity_mass_in_electron_masses": {"300 K": [2.3, 2.3, 2.5, 4.1], "600 K": [4.1, 4.2, 4.3, 5.5], "900 K": [5.8, 5.9, 6.0, 7.0]}, "seebeck_mass_in_electron_masses": {"300 K": [2.6, 2.6, 2.8, 2.9], "600 K": [2.8, 2.8, 2.8, 2.7], "900 K": [2.7, 2.7, 2.7, 2.6]}, "highest_power_factor_over_relaxation_time_1e10_W_per_m_K2_s": {"300 K": 7.2, "600 K": 11, "900 K": 12}, "doping_at_that_power_factor_per_cm3": {"300 K": 3e+20, "600 K": 6e+20, "900 K": 9e+20}, "seebeck_coefficient_at_that_power_factor_microvolt_per_K": {"300 K": -161, "600 K": -183, "900 K": -187}, "gap_of_these_bands_eV": 2.91}, "structure": {"cell": {"a": 6.613, "b": 7.668, "c": 9.942, "alpha": 79.01, "beta": 89.57, "gamma": 89.87}, "sites": [["Bi", "2i", 0.0679, 0.0488, 0.3169], ["Bi", "2i", 0.1096, 0.5459, 0.3317], ["Bi", "2i", 0.2491, 0.8732, 0.023], ["Bi", "2i", 0.2644, 0.3749, 0.0196], ["Ta", "2i", 0.4105, 0.2024, 0.6906], ["Ta", "2i", 0.4155, 0.703, 0.6865], ["O", "2i", 0.0408, 0.0875, 0.1049], ["O", "2i", 0.0947, 0.6131, 0.118], ["O", "2i", 0.1316, 0.2576, 0.651], ["O", "2i", 0.1315, 0.6565, 0.673], ["O", "2i", 0.2832, 0.2691, 0.2623], ["O", "2i", 0.2862, 0.8542, 0.2629], ["O", "2i", 0.3428, 0.9464, 0.713], ["O", "2i", 0.3884, 0.1754, 0.8947], ["O", "2i", 0.4123, 0.6335, 0.9014], ["O", "2i", 0.4821, 0.4537, 0.685], ["O", "2i", 0.4941, 0.7823, 0.4998]], "relaxed_in": "r²SCAN", "starting_structure": "a calculated one from the Materials Project"}, "ground_state": {"method": "r²SCAN", "program": "dft", "energy_above_hull_meV_per_atom": 0, "magnetic_order": "none"}, "notes_on_the_results": {"notes": ["The bands have a gap of 2.91 eV, against a gap of 3.29 eV without spin–orbit coupling.", "Within 0.3 eV of their bottom, the conduction bands have minima at the zone-boundary point k = (0, 0, 0.5) (one valley), at Γ (one valley, 0.04 eV higher), at a point near k = (−0.03, 0.06, 0.17) (2 valleys, 0.14 eV higher), at the zone-boundary point k = (0.5, 0, 0) (one valley, 0.18 eV higher) and further off at other points. Here k is in the reciprocal axes of the conventional cell. Valleys with a barrier of under 15 meV between them count as one. Where two bands cross, the interpolation can make the crossing look like a valley.", "The sums count the calculated bands' states within 1.2 eV of the band edges, with BoltzTraP2's limit on the Fermi function's argument (fd._FD_XMAX) set to 60. For the second set, our script finds the mean squared velocity at each energy in bins of 0.005 meV, on up to eight randomly shifted k-meshes.", "BoltzTraP2 interpolated the bands from 645 k-points that symmetry leaves distinct, and misses further points near the edges by about 1 meV. The crystal's lattice planes lie up to 9.8 Å apart, so each k-point near a band edge was put on a line of 12 across the zone, at right angles to those planes. As a check, the sums were repeated with lines of half as many, and with a Fourier series that is smoother from one line to the next, each time with other random shifts. That changes the given tables of Seebeck coefficients and conductivities by 4% or less, with a coefficient's size taken as at least 86 μV/K and at most 500.", "The remaining notes are on the crystal's structure and ground state.", "The ground state's band edges weren't searched for again with spin–orbit coupling, so its gap with that may be too wide.", "Without spin–orbit coupling, a wide gap in r²SCAN of an oxide of Bi is typically within about 10% of the measured edge of absorption."]}, "run_times": {"this_property": ["r²SCAN+SOC single point with band energies, 8 runs (34 atoms, 18 k-points): from 40 s (bands at 14 k-points) to 9.0 min (bands at 105 k-points) on 16 vCPUs, summing to 26 min.", "BoltzTraP2, band interpolation and Boltzmann transport, 3 runs (34 atoms, 22 bands): from 20 s to 22 s (both of those: 645 irreducible k-points) on 4 vCPUs (AMD EPYC), summing to 63 s.", "BoltzTraP2, band interpolation and search for valleys (34 atoms, 22 bands, 229 irreducible k-points): 2 s on 4 vCPUs (AMD EPYC).", "Together these used 6.9 vCPU-hours."]}}